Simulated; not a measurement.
{"formula": "MgMoO4", "space_group": "C2/m", "property": "vacancy", "of": {"defect": "O vacancy", "site": ["O", "8j", 0.1419, 0.3555, 0.6084], "charge": 0}, "method": {"name": "r²SCAN supercell, relaxed in a fixed cell", "program": "dft", "known_error": "In 25 pure metals the vacancy's energy was 0.3 eV from the measured one on average and up to 1.1 eV off, and O's in twelve oxides 0.8 eV and up to 1.9; no alloy or metallic compound was checked, and of magnetic compounds only two oxides, whose O vacancies were 0.3 and 0.9 eV too high."}, "notes": ["It is in a supercell of 96 atoms that repeats every 10.6 Å.", "In the compound the chemical potential of O is at most its element's, and wherever it is lower, the vacancy costs less by as much.", "Only the neutral defect was calculated, though in a crystal with a gap a charged one may cost less.", "An element's sites are numbered in the order in which the structure lists them.", "The remaining notes are on the crystal's structure and ground state.", "In a wide-gap oxide of Ti, V, Nb, Ta, Mo or W, the gap in r²SCAN is typically 0 to 15% below the measured edge of absorption, by our tests."], "structure": {"cell": {"a": 10.289, "b": 9.277, "c": 7.041, "beta": 107.12}, "sites": [["Mg", "4g", 0, 0.1792, 0], ["Mg", "4i", 0.2009, 0, 0.3578], ["Mo", "4h", 0, 0.2497, 0.5], ["Mo", "4i", 0.2698, 0, 0.905], ["O", "4i", 0.1407, 0, 0.0392], ["O", "4i", 0.1996, 0, 0.6453], ["O", "8j", 0.0417, 0.1527, 0.3037], ["O", "8j", 0.1343, 0.3441, 0.0282], ["O", "8j", 0.1419, 0.3555, 0.6084]], "relaxed_in": "r²SCAN", "starting_structure": "a measured one from the Crystallography Open Database"}, "values": {"formation_energy_with_its_atom_put_in_its_element_eV": 4.69, "the_same_with_no_atom_moved_eV": 5.46, "element_as": "O₂ molecules", "change_of_net_moment_muB": 0.0}, "ground_state": {"method": "r²SCAN", "program": "dft", "energy_above_hull_meV_per_atom": 0, "magnetic_order": "none"}, "notes_on_the_results": {"notes": ["Of the sites that DFT relaxed, the cheapest is O5.", "Relaxing moves the nearest atoms: 1 Mo by 1.13 Å outwards; 1 Mg by 0.17 Å outwards. The distances that shorten by 0.4 Å or more, to under 3.6 Å, are 1 Mo–O from 3.06 to 1.98 Å, 1 Mo–Mo from 4.07 to 2.83 Å, 1 Mg–Mo from 3.44 to 3.01 Å, 1 Mo–O from 4.05 to 3.36 Å, 2 Mo–O from 4.31 to 3.47 Å and 1 O–O from 4.07 to 3.50 Å.", "The crystal's gap in r²SCAN is 4.11 eV, and the vacancy leaves 2.0 electrons in it, about 2.6 eV above the valence band. Further filled levels lie up to about 0.1 eV above the valence band.", "A learned potential (PET-OMat) gave DFT its first guesses, and found no other low minimum by pushing the atoms around this vacancy. Also relaxed: O4, 0.44 eV higher (its largest move is O's 0.33 Å and its highest filled level lies about 2.8 eV above the valence band); O5 from the undistorted crystal, 0.50 eV higher (its largest move is O's 0.29 Å and its highest filled level lies about 2.9 eV above the valence band); O2, 0.66 eV higher (its largest move is O's 0.34 Å and its highest filled level lies about 2.7 eV above the valence band); O3, 0.85 eV higher. A further site was relaxed only with that potential, which puts O1 higher, though it can misrank them."]}, "run_times": {"this_property": ["The learned potential PET-OMat, relaxations of a supercell with a vacancy (95 atoms, 5 defect positions): 2.9 min on 16 vCPUs (AMD EPYC).", "r²SCAN relaxation in a fixed cell, 9 runs (6 k-points): from 2.7 min (95 atoms, 7 steps) to 5.5 min (95 atoms, 13 steps) on 16 vCPUs, summing to 35 min.", "r²SCAN single point, 22 runs: from 24 s (95 atoms, 6 k-points) to 8.8 min (95 atoms, 6 k-points, spin-polarised) on 16 vCPUs, summing to 66 min.", "r²SCAN single point, 2 runs (24 atoms): 11 s (24 k-points) and 15 s (48 k-points) on 4 vCPUs (AMD EPYC).", "Together these used 28 vCPU-hours.", "Its runs, timed or not, include those on the perfect crystal, but not any shared ones behind its element's energy."]}}